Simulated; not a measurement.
{"formula": "PdCu6", "space_group": "R-3m", "property": "orbital make-up of the electronic states", "method": {"name": "r²SCAN, with Löwdin's projections of the states", "program": "our DFT code", "known_error": "In our tests on 61 crystals, our DFT code and VASP agreed within 0.05 eV on a centre and 1 point on a share nine times in ten, but another choice of orbitals often changes a share by 10 to 60% of itself, and typically moves a centre by 0.1 eV, or by 0.3 for an early metal's d and 0.7 for a metal's p."}, "notes": ["Our DFT code projects the states on free atoms' orbitals, made orthogonal by Löwdin's method, and our own script averages over energy, so counts and shares are approximate.", "A shell's centre is the mean energy of the middle 80% of its filled states, over all its element's atoms, and its marks are the means around their 10% and 90% points. Its count includes its share of the bonds, so a formally empty shell has one too.", "Energies are from the Fermi level, and states are counted down to −12 eV. A shell may have gaps between its marks, so its centre is a mean and needn't be a level. Weight in a distant band can pull a mark far out, and the centre too.", "Densities of states are of both spins, and are converged to about 5%, except beside narrow peaks and in dips. Those at the Fermi level are averaged over about 0.1 eV, so beside a steep edge they take in its tail."], "caution": "Some of these results are doubtful; see the notes after them.", "values": {"filled_shells": {"Pd 4d": {"electrons_per_atom": 9.5, "centre_eV": -3.19, "lower_mark_eV": -5.2, "upper_mark_eV": -1.3}, "Cu 3d": {"electrons_per_atom": 9.8, "centre_eV": -2.8, "lower_mark_eV": -4.4, "upper_mark_eV": -1.6}}, "states_at_the_fermi_level_per_eV_per_atom": 0.29, "mean_states_per_eV_per_atom_in_ranges_from_the_fermi_level": {"−1.5 to 0 eV": 0.7, "−0.3 to 0 eV": 0.33, "0 to 0.3 eV": 0.28, "0 to 1.5 eV": 0.27}, "shares_at_the_fermi_level_percent": {"Cu 3d": 29, "Pd 4d": 11, "the rest": 60}, "states_at_the_fermi_level_per_eV_per_atom_of_its_element": {"Pd 4d": 0.23, "Cu 3d": 0.099}}, "structure": {"cell": {"a": 4.076, "c": 17.572}, "sites": [["Pd", "3a", 0, 0, 0], ["Cu", "6c", 0, 0, 0.1449], ["Cu", "6c", 0, 0, 0.2817], ["Cu", "6c", 0, 0, 0.4284]], "relaxed_in": "r²SCAN", "starting_structure": "a calculated one from the Alexandria database"}, "ground_state": {"method": "r²SCAN", "program": "our DFT code", "energy_above_hull_meV_per_atom": 44, "magnetic_order": "none"}, "notes_on_the_results": {"notes": ["Within 1.5 eV of the Fermi level the density of states, per eV and atom and averaged over about 0.1 eV, is highest (2.56) at the lower end of that range. Within 1.5 eV of the Fermi level it is lowest (0.26) at the upper end of that range.", "The rest of the states lies in shells that aren't named, such as most elements' outer s, or in no orbital, as between the atoms. At the Fermi level it is so large that the named shells are a poor description. Most metals' empty p shells aren't projected on, so their neighbours' counts and shares take in part of that weight."]}, "run_times": {"this_property": ["Our DFT code, r²SCAN single point with density of states (7 atoms, 10×10×10 k-mesh, 19×19×19 k-mesh for the density of states): 22 s on 16 vCPUs (AMD EPYC)."]}}